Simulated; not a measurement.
{"formula": "K3AlF6", "space_group": "I4/m", "property": "relaxed structure and ground state", "method": {"name": "r²SCAN", "program": "VASP 6.6.1", "in_general": "The crystal is relaxed with density functional theory in VASP, a plane-wave PAW code, using r²SCAN, a meta-GGA functional, with spin. DFT starts from a learned potential's guess (PET-MAD or PET-OMat) where that lies near the starting structure, and from the starting structure too where the guess goes far. A few collinear magnetic orders are tried wherever a moment survives, and the relaxation keeps the starting symmetry unless such an order lowers it. All this is at 0 K, for perfectly ordered crystals, without zero-point energy, spin–orbit coupling, a Hubbard U or long-range dispersion forces. VASP gives the energies, forces and stresses, and our own optimiser moves the atoms and the cell, with the stress corrected for the finite cutoff.", "caveats": ["This is β-K₃AlF₆, which is stable only when hot. The form at room temperature is a far larger superstructure, with other rotations of the AlF₆ octahedra."]}, "structure": {"cell": {"a": 13.248, "c": 8.56}, "sites": [["K", "2a", 0, 0, 0], ["K", "4d", 0, 0.5, 0.25], ["K", "8h", 0.2371, 0.4118, 0], ["K", "16i", 0.1057, 0.2154, 0.2264], ["Al", "2b", 0, 0, 0.5], ["Al", "8h", 0.0927, 0.6957, 0], ["F", "4e", 0, 0, 0.2904], ["F", "8h", 0.0381, 0.3478, 0], ["F", "8h", 0.0463, 0.823, 0], ["F", "8h", 0.1365, 0.5688, 0], ["F", "8h", 0.2216, 0.7445, 0], ["F", "8h", 0.3762, 0.5617, 0], ["F", "16i", 0.0941, 0.6976, 0.2126]], "relaxed_in": "r²SCAN", "starting_structure": "a calculated one from the Materials Project", "before_relaxation": {"space_group": "I4/m", "cell": {"a": 13.239, "c": 8.56}, "sites": [["K", "2a", 0, 0, 0], ["K", "4d", 0, 0.5, 0.25], ["K", "8h", 0.2368, 0.412, 0], ["K", "16i", 0.1064, 0.2148, 0.226], ["Al", "2b", 0, 0, 0.5], ["Al", "8h", 0.0927, 0.6957, 0], ["F", "4e", 0, 0, 0.2902], ["F", "8h", 0.0385, 0.3467, 0], ["F", "8h", 0.0479, 0.8236, 0], ["F", "8h", 0.1353, 0.5682, 0], ["F", "8h", 0.2222, 0.7432, 0], ["F", "8h", 0.3762, 0.5618, 0], ["F", "16i", 0.0942, 0.6976, 0.2126]]}}, "values": {"volume_Å3_per_atom": 15.02, "density_g_per_cm3": 2.85, "formation_energy_eV_per_atom": -3.453, "cohesive_energy_eV_per_atom": 4.57, "band_gap_eV": 7.64, "least_direct_gap_eV": 7.64, "magnetic_order": "none"}, "notes_on_the_results": {"notes": ["Relaxed K₃AlF₆: space group I4/m, 50 atoms in the primitive cell, 15.02 Å³ per atom, 2.85 g/cm³", "Neighbours: K1 has 6 F (4 at 2.42 and 2 at 2.49 Å) [KF₆ octahedron]. K2 has 12 F (4 at 2.92, 4 at 2.95 and 4 at 2.98 Å) [KF₁₂ cuboctahedron]. K3 has 7 F at 2.47 to 2.77 Å [distorted KF₇ pentagonal bipyramid]. K4 has 11 F at 2.70 to 3.23 Å. Al1 and Al2 have 6 F at 1.78 to 1.83 Å [AlF₆ octahedron]. F1 and F4 have 1 Al at 1.78 to 1.79 Å and 5 K (1 at 2.47 to 2.49 and 4 at 2.95 to 3.23 Å). F2 and F5 have 1 Al at 1.83 Å and 5 K at 2.53 to 3.09 Å. F3 and F7 have 1 Al at 1.79 to 1.82 Å and 5 K (1 at 2.42 to 2.52 and 4 at 2.84 to 3.11 Å). F6 has 1 Al at 1.83 Å and 4 K (2 at 2.70 and 2 at 2.71 Å). The shortest K–Al distance is 3.47 Å and K–K 3.53 Å.", "Formation energy: −3.453 eV per atom, from bcc K (space group Im-3m), fcc Al (space group Fm-3m) and F₂ molecules.", "Cohesive energy: 4.57 eV per atom, from free atoms. The elements' own are K 0.85, Al 3.60, F 0.84.", "Magnetism: no moments survive from a start with parallel spins.", "Band gap (r²SCAN): 7.64 eV, direct, at Γ."]}, "run_times": {"this_calculation": ["The learned potential PET-MAD, first guess at the structure, which DFT may not use (50 atoms): 13 s on 4 vCPUs (Intel Xeon).", "VASP, r²SCAN single point, 2 runs (50 atoms): 12 min (3×3×3 k-mesh, spin-polarised, light settings) and 14 min (32 k-points) on 16 vCPUs (AMD EPYC).", "The learned potential PET-OMat, finite-difference Hessian to precondition DFT's relaxation (50 atoms): 13 s on 4 vCPUs (Intel Xeon).", "VASP, r²SCAN relaxation (50 atoms, 3×3×3 k-mesh, 3 steps): 25 min on 16 vCPUs (AMD EPYC).", "VASP, r²SCAN single point with band energies (50 atoms, 3×3×3 k-mesh, bands at 42 k-points): 36 min on 16 vCPUs (AMD EPYC).", "Together these used 23 vCPU-hours."]}}